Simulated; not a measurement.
{"formula": "Ti8AlGe2", "space_group": "C2/m", "property": "Bader charges", "method": {"name": "r²SCAN, with Bader's analysis of the density", "program": "our DFT code", "known_error": "In our tests on over 100 crystals, our DFT code's and VASP's mean charges of an element differed by 0.01 e in the median, and by about 0.3 e at most, in perchlorates, where our DFT code's match a calculation with all the electrons."}, "notes": ["Sites are numbered by element in the order of the structure's list, and are given only where an element's atoms differ by 0.05 e or more.", "A Bader charge is not an oxidation state: in a salt it's usually smaller, and in an alloy it also counts how the atoms share the space.", "Our own script averages the atoms' charges, and gives any maximum of the density on a bond between two like atoms of a non-metal or metalloid to those atoms.", "Electrons between the atoms, as in an electride, count as an atom's unless the density has a maximum there.", "The remaining notes are on the crystal's structure and ground state.", "r²SCAN can give a metal moments that are too large, or that the real one lacks, and can choose the wrong order."], "values": {"mean_charges_e": {"Ti": 0.6, "Al": -1.1, "Ge": -1.84}, "charges_of_unlike_sites_e": {"Ti1": 0.57, "Ti2": 0.65, "Ti3": 0.73, "Ti4": 0.44}, "mean_basin_volumes_Å3": {"Ti": 14.1, "Al": 21.7, "Ge": 23.8}}, "structure": {"cell": {"a": 13.914, "b": 4.307, "c": 6.918, "beta": 118.34}, "sites": [["Ti", "4i", 0.093, 0, 0.4472], ["Ti", "4i", 0.1797, 0, 0.9055], ["Ti", "4i", 0.3398, 0, 0.7712], ["Ti", "4i", 0.4681, 0, 0.2511], ["Al", "2a", 0, 0, 0], ["Ge", "4i", 0.299, 0, 0.3432]], "relaxed_in": "r²SCAN", "starting_structure": "a calculated one from the Alexandria database"}, "ground_state": {"method": "r²SCAN", "program": "our DFT code", "energy_above_hull_meV_per_atom": 77, "magnetic_order": "antiferromagnetic"}, "run_times": {"this_property": ["Our DFT code, r²SCAN single point with Bader charges (22 atoms, 240 k-points, spin-polarised): 2.4 min on 16 vCPUs (Intel Xeon)."]}}